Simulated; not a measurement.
{"material": "amorphous SiO₂/largely crystalline HfO₂ with an oxide layer of 75% Ag and 25% Sr", "family": "dipole layers between amorphous silica and largely crystalline hafnia", "design": {"dopant": "Ag", "codopant": "Sr", "share": 25}, "added_cations_1e14_per_cm2": {"Ag": 5.44, "Sr": 1.81}, "method": "Learned potentials made this structure. NEP89 quenched the two films, and PET-MAD relaxed them, and then, with every mass set to 25 u, melted the middle of the stack at 5000 K, held it at 3200 K for 4.5 ps, cooled it to 1400 K in 9 ps and then to 100 K, and relaxed it. r²SCAN at 500 eV (PAW, Γ point, dipole correction) then relaxed it for up to 12 steps, towards 0.12 eV/Å. Atoms tagged 0 stayed where the potentials put them, and those tagged 2 moved as one body. The undoped stacks' and crystalline oxides' values were calculated beforehand in the DFT code, with the same PAW files. A threshold shift is the vacuum step of a blank, which is the same stack with a layer of HfO₂, less this stack's.", "check_against_measurements": "This method missed its check: for six elements, differences between mean shifts were 0.32 V off, where 0.25 was allowed and predicting no change gives 0.44. That supports a large change's direction, and not its size. The other quantities are unchecked. No measured shift was compared for Ag. Measured with Sr alone, in other stacks: the most negative of five caps of unknown dose (Kirsch et al., Applied Physics Letters, 2008), whose shifts were 0.25 to 0.6 V in size (Sivasubramani et al., VLSI Symposium 2007).", "limits": "There is no silicon channel, gate metal or fixed charge, and the layer was put at the interface by hand. The potentials have no explicit long-range electrostatics. PET-MAD's energies favour large dipoles more than r²SCAN's do, so it probably exaggerates differences between layers. The slab's free faces can set its gap. The melt's height is fixed by an assumed volume for each oxide, which the added thickness mostly repeats.", "note": "This is one small glass. Its step scatters from glass to glass by 0.6 to 1.2 V, depending on the layer, so only the mean of many is a prediction. A state's shares are as the DFT code divides it among the atoms, and another division would give other shares.", "zero_of_the_shifts": "The blank only adds HfO₂ to HfO₂, which should shift nothing, yet its vacuum step lies 0.26 ± 0.05 V from that of the stack with no layer, for an unknown cause. So the zero of these shifts is unsure by about that much, and those from the blank were mostly more negative than the measured ones.", "threshold_shift_of_all_cells_V": {"mean": -1.051, "standard_error": 0.075, "cells": 123, "mean_from_the_stack_with_no_layer": -0.787}, "r2SCAN": {"vacuum_step_hafnia_less_silica_eV": -0.97, "slab_gap_eV": 2.552, "highest_filled_state_shares": {"O": 0.38, "Si": 0.02, "Hf": 0.01, "Sr": 0.0, "Ag": 0.59}, "lowest_empty_state_shares": {"O": 0.43, "Si": 0.03, "Hf": 0.05, "Sr": 0.02, "Ag": 0.48}, "threshold_shift_V": -0.175, "largest_force_left_eV_per_angstrom": 0.114, "dopants": {"Ag": {"effective_coordination_number": 2.39, "oxygen_bond_angstrom": 2.192, "share_of_its_oxygens_on_Si": 0.56, "share_of_its_oxygens_on_Hf": 0.44}, "Sr": {"effective_coordination_number": 6.11, "oxygen_bond_angstrom": 2.559, "share_of_its_oxygens_on_Si": 0.36, "share_of_its_oxygens_on_Hf": 0.73}}, "Si_O_Si_bridges": 45, "oxygens_on_one_Si": 6, "O_O_bonds": 0}, "structure_from_the_learned_potentials": {"cell_angstrom": [10.5, 10.5, 28.0], "elements": "O O O O O O O O O Si O O Si Si O Si Si Si O O O O O O O Si O O O O O Si O O O O O O O O O O Si Si Si O Si O O O Si O O O Si Si O O Si Si Si O Si O Si Si O O Si O Si Si O Hf O O Hf Hf Hf O O Hf Hf O O O O Hf O O O O Hf Hf Hf Hf Hf O O O O Hf Hf O O O Hf O Hf O O O Hf Hf O O Hf O O Hf O Hf O O O Hf Hf O O O O O O Hf O O O O O O O O O O O O O O Sr Ag Ag Ag Ag Ag O Sr Ag", "tags": "0110111011010100010100100010011100100001110011011111110100010000010011112111221212211112112211111122211222221222112122222212122111112212221211111111111111111", "positions_angstrom": [[2.528, 2.356, 7.552], [1.574, 8.603, 13.007], [9.7, 0.086, 10.428], [9.384, 2.866, 5.28], [2.571, 7.757, 10.749], [0.466, 6.465, 11.636], [9.583, 9.057, 12.978], [5.701, 1.542, 7.938], [4.821, 1.843, 10.393], [2.468, 8.518, 9.332], [9.777, 0.232, 5.549], [9.916, 7.986, 9.818], [1.121, 2.605, 8.326], [10.5, 1.305, 11.121], [4.651, 5.591, 5.01], [5.046, 5.304, 8.164], [5.757, 1.38, 6.325], [10.229, 9.491, 9.388], [10.267, 6.33, 7.365], [9.315, 2.276, 11.687], [6.161, 8.542, 7.667], [0.676, 4.146, 8.17], [5.117, 7.614, 12.686], [8.3, 8.687, 5.998], [2.06, 7.514, 8.15], [2.782, 2.344, 5.934], [4.135, 2.098, 13.0], [6.246, 7.569, 5.224], [6.214, 5.723, 7.132], [7.146, 9.276, 12.498], [1.348, 9.691, 9.338], [9.652, 6.675, 10.705], [2.756, 3.814, 5.246], [6.211, 10.37, 5.85], [7.303, 2.525, 9.973], [10.495, 1.789, 7.485], [9.468, 9.701, 8.004], [2.093, 6.323, 5.841], [4.251, 1.66, 5.712], [3.912, 9.102, 8.926], [0.924, 2.084, 9.945], [6.034, 8.59, 10.321], [6.706, 8.83, 6.17], [8.045, 3.649, 5.866], [0.46, 9.708, 13.442], [6.644, 1.621, 12.33], [3.29, 5.213, 5.828], [7.816, 7.454, 14.266], [2.651, 6.176, 13.0], [4.859, 6.63, 9.068], [5.045, 1.332, 11.922], [5.439, 4.015, 9.031], [4.785, 10.233, 12.024], [8.423, 7.014, 11.714], [1.117, 7.121, 6.879], [7.709, 2.639, 11.56], [1.428, 1.684, 5.285], [7.371, 4.934, 5.038], [9.78, 4.975, 8.131], [1.848, 7.247, 12.115], [6.162, 5.963, 5.527], [6.855, 2.518, 5.889], [9.676, 9.382, 6.433], [8.59, 4.231, 7.306], [10.389, 1.69, 5.853], [5.273, 8.212, 8.968], [3.717, 4.89, 7.359], [0.492, 8.458, 6.188], [5.694, 8.883, 11.892], [9.355, 5.437, 9.66], [5.82, 2.462, 9.279], [8.246, 8.167, 12.91], [3.638, 9.113, 22.99], [3.678, 4.136, 17.271], [7.151, 2.853, 19.284], [5.398, 5.534, 17.322], [1.889, 2.712, 22.56], [1.89, 7.961, 22.558], [0.126, 4.165, 17.503], [7.141, 6.672, 22.926], [3.633, 2.788, 18.837], [3.638, 5.297, 21.459], [5.39, 7.96, 22.558], [0.45, 10.028, 15.049], [0.408, 8.034, 18.408], [10.468, 4.168, 15.45], [7.136, 8.042, 19.107], [0.143, 0.048, 21.459], [1.938, 5.412, 17.325], [3.694, 3.475, 15.475], [0.137, 3.863, 22.983], [5.388, 9.428, 21.17], [1.86, 1.578, 18.8], [5.428, 1.744, 18.885], [5.304, 6.93, 18.745], [7.198, 9.514, 17.751], [7.166, 4.287, 17.832], [7.116, 5.588, 19.347], [0.14, 6.674, 22.926], [3.641, 1.423, 22.932], [1.89, 4.177, 21.168], [3.899, 9.795, 17.302], [10.473, 9.709, 17.245], [8.892, 9.432, 21.166], [1.892, 1.45, 20.978], [8.893, 6.702, 20.972], [8.889, 2.71, 22.553], [0.14, 9.115, 22.984], [8.902, 1.704, 18.873], [7.137, 3.861, 22.979], [5.386, 1.449, 20.972], [7.141, 1.422, 22.923], [8.97, 6.987, 18.796], [1.939, 6.713, 18.856], [5.389, 6.7, 20.974], [5.651, 3.041, 17.244], [5.388, 2.711, 22.553], [8.889, 4.18, 21.165], [8.895, 1.452, 20.97], [0.139, 5.296, 21.458], [1.892, 6.699, 20.975], [7.14, 0.045, 21.457], [0.051, 0.244, 19.187], [3.64, 3.864, 22.986], [8.803, 0.386, 17.261], [7.139, 5.297, 21.458], [3.64, 0.046, 21.464], [0.112, 5.574, 19.275], [3.432, 7.999, 18.366], [5.666, 0.428, 17.339], [3.693, 5.613, 19.345], [1.866, 0.04, 17.392], [1.892, 9.425, 21.166], [8.891, 7.964, 22.554], [7.194, 0.287, 19.354], [3.639, 6.672, 22.93], [0.14, 1.422, 22.93], [5.387, 4.178, 21.164], [3.79, 0.064, 15.528], [7.14, 9.113, 22.983], [5.554, 8.397, 17.107], [0.145, 2.793, 19.101], [1.701, 2.809, 17.173], [3.745, 0.293, 19.207], [7.556, 4.055, 12.314], [8.79, 3.103, 17.356], [8.818, 5.598, 17.389], [0.714, 0.642, 12.516], [5.462, 1.767, 15.102], [1.318, 5.242, 14.318], [9.031, 4.086, 13.879], [9.333, 6.407, 15.308], [3.692, 4.255, 12.969], [5.536, 7.845, 14.903], [8.815, 8.376, 17.191], [2.056, 1.66, 14.953], [6.185, 5.741, 12.432]]}, "structure_after_r2SCAN": {"cell_angstrom": [10.5, 10.5, 28.0], "elements": "O O O O O O O O O Si O O Si Si O Si Si Si O O O O O O O Si O O O O O Si O O O O O O O O O O Si Si Si O Si O O O Si O O O Si Si O O Si Si Si O Si O Si Si O O Si O Si Si O Hf O O Hf Hf Hf O O Hf Hf O O O O Hf O O O O Hf Hf Hf Hf Hf O O O O Hf Hf O O O Hf O Hf O O O Hf Hf O O Hf O O Hf O Hf O O O Hf Hf O O O O O O Hf O O O O O O O O O O O O O O Sr Ag Ag Ag Ag Ag O Sr Ag", "tags": "0110111011010100010100100010011100100001110011011111110100010000010011112111221212211112112211111122211222221222112122222212122111112212221211111111111111111", "positions_angstrom": [[2.528, 2.356, 7.552], [1.652, 8.591, 12.882], [9.747, 0.104, 10.384], [9.384, 2.866, 5.28], [2.668, 7.856, 10.655], [0.612, 6.438, 11.518], [9.681, 9.219, 12.927], [5.701, 1.542, 7.938], [4.864, 1.769, 10.315], [2.509, 8.591, 9.245], [9.777, 0.232, 5.549], [10.051, 8.001, 9.783], [1.121, 2.605, 8.326], [10.558, 1.322, 11.059], [4.651, 5.591, 5.01], [5.046, 5.304, 8.164], [5.757, 1.38, 6.325], [10.287, 9.515, 9.35], [10.267, 6.33, 7.365], [9.358, 2.262, 11.635], [6.161, 8.542, 7.667], [0.676, 4.146, 8.17], [5.255, 7.539, 12.582], [8.3, 8.687, 5.998], [2.06, 7.514, 8.15], [2.782, 2.344, 5.934], [4.202, 2.09, 12.852], [6.246, 7.569, 5.224], [6.214, 5.723, 7.132], [7.23, 9.274, 12.461], [1.396, 9.771, 9.23], [9.761, 6.691, 10.661], [2.756, 3.814, 5.246], [6.211, 10.37, 5.85], [7.34, 2.575, 9.919], [10.495, 1.789, 7.485], [9.468, 9.701, 8.004], [2.093, 6.323, 5.841], [4.251, 1.66, 5.712], [3.96, 9.144, 8.834], [0.97, 2.115, 9.919], [6.107, 8.585, 10.267], [6.706, 8.83, 6.17], [8.045, 3.649, 5.866], [0.632, 9.776, 13.296], [6.699, 1.563, 12.214], [3.29, 5.213, 5.828], [8.066, 7.505, 14.248], [2.885, 6.23, 12.779], [4.852, 6.636, 9.06], [5.088, 1.254, 11.827], [5.419, 4.019, 9.044], [4.84, 10.164, 11.96], [8.577, 7.076, 11.696], [1.117, 7.121, 6.879], [7.759, 2.619, 11.502], [1.428, 1.684, 5.285], [7.371, 4.934, 5.038], [9.78, 4.975, 8.131], [1.973, 7.264, 11.983], [6.162, 5.963, 5.527], [6.855, 2.518, 5.889], [9.676, 9.382, 6.433], [8.59, 4.231, 7.306], [10.389, 1.69, 5.853], [5.286, 8.21, 8.957], [3.717, 4.89, 7.359], [0.492, 8.458, 6.188], [5.795, 8.85, 11.842], [9.369, 5.451, 9.654], [5.846, 2.472, 9.251], [8.398, 8.238, 12.882], [4.17, 9.29, 22.577], [4.181, 4.32, 16.89], [7.657, 3.04, 18.883], [5.913, 5.732, 16.896], [2.421, 2.89, 22.147], [2.422, 8.139, 22.144], [0.644, 4.295, 17.132], [7.673, 6.85, 22.513], [4.167, 2.957, 18.457], [4.17, 5.475, 21.046], [5.921, 8.138, 22.145], [0.803, 10.152, 14.858], [0.926, 8.18, 18.059], [10.908, 4.016, 15.099], [7.661, 8.217, 18.723], [0.674, 0.225, 21.046], [2.438, 5.592, 16.898], [4.196, 3.694, 15.083], [0.669, 4.04, 22.57], [5.92, 9.605, 20.757], [2.401, 1.749, 18.417], [5.952, 1.915, 18.479], [5.829, 7.098, 18.348], [7.714, 9.67, 17.359], [7.682, 4.454, 17.415], [7.641, 5.765, 18.92], [0.672, 6.851, 22.513], [4.172, 1.6, 22.519], [2.422, 4.354, 20.755], [4.409, 9.953, 16.926], [10.98, 9.866, 16.948], [9.423, 9.609, 20.753], [2.423, 1.628, 20.565], [9.424, 6.88, 20.559], [9.421, 2.888, 22.14], [0.672, 9.292, 22.571], [9.398, 1.871, 18.477], [7.668, 4.039, 22.566], [5.918, 1.626, 20.559], [7.672, 1.599, 22.51], [9.488, 7.134, 18.386], [2.457, 6.868, 18.448], [5.921, 6.877, 20.561], [6.149, 3.228, 16.85], [5.919, 2.889, 22.14], [9.42, 4.357, 20.752], [9.427, 1.629, 20.557], [0.67, 5.474, 21.045], [2.424, 6.876, 20.562], [7.671, 0.222, 21.044], [0.568, 0.416, 18.824], [4.171, 4.042, 22.572], [9.312, 0.546, 16.896], [7.67, 5.474, 21.045], [4.171, 0.224, 21.05], [0.638, 5.719, 18.873], [3.928, 8.153, 17.958], [6.182, 0.597, 16.93], [4.217, 5.768, 18.924], [2.377, 0.218, 17.034], [2.424, 9.603, 20.753], [9.422, 8.141, 22.141], [7.703, 0.464, 18.949], [4.171, 6.849, 22.517], [0.671, 1.6, 22.516], [5.919, 4.355, 20.75], [4.263, 0.192, 15.166], [7.672, 9.29, 22.57], [6.06, 8.562, 16.773], [0.661, 2.946, 18.693], [2.273, 3.002, 16.813], [4.276, 0.465, 18.816], [7.627, 3.993, 12.342], [9.288, 3.256, 16.981], [9.365, 5.751, 16.969], [0.875, 0.682, 12.366], [5.91, 1.94, 14.763], [1.659, 5.206, 14.057], [9.283, 4.093, 13.736], [9.89, 6.554, 14.868], [3.987, 4.308, 12.729], [5.683, 7.623, 14.759], [9.342, 8.534, 16.833], [2.456, 1.76, 14.638], [6.387, 5.732, 12.368]]}, "run_times": ["melt and quench of 2 cells with the learned potential PET-MAD, 64 runs (157 atoms): 2,708 to 5,599 s each on 4 vCPUs (AMD EPYC, Intel Xeon).", "r²SCAN relaxation, 125 runs (157 atoms): 108 to 845 s each on 16 vCPUs (AMD EPYC, Intel Xeon).", "HSE06 single point, 4 runs (157 atoms): 424 to 968 s each on 16 vCPUs (AMD EPYC, Intel Xeon)."]}